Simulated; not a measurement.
{"formula": "C2H10N2O6P2Zn2", "space_group": "P2_1/c", "property": "point defect", "of": {"defect": "Cl on O's site", "site": ["O", "4e", 0.433, 0.7304, 0.2047]}, "method": {"name": "r²SCAN+rVV10 supercell at one k-point, searched from several starting structures in PBEsol, relaxed in VASP, given its energies by single points in our DFT code, corrected for its size, and set against HSE06's band edges", "program": "VASP 6.6.1 for the supercells' structures, with our DFT code for their energies, our DFT code for the band edges and the permittivity, and pydefect 0.10.1 for the correction", "known_error": "Twenty donors' levels were 0.15 eV from measured ones on average, but the seven deeper than 0.1 eV were 0.4 off and the worst 1.4; formation energies were 0.5 eV off for Schottky and Frenkel pairs, nearly all in halides, and a like calculation of neutral oxygen vacancies was 0.8 eV off. All those tests but the oxygen vacancies' had VASP's energies for the supercells, and not our DFT code's. The cells weren't relaxed again in our DFT code, which would usually change the energies only slightly. A capture's relaxation and emission peak are more sensitive to that."}, "notes": ["Charges from +1 to −1 were calculated, in a supercell of 96 atoms whose images lie 8.5 Å apart. There, at one mean-value k-point, away from Γ, VASP relaxed 13 defect structures with PBEsol, and then, with r²SCAN+rVV10, the best at each charge that the defect held. A relaxation stops, often at its first step in the second functional, once it is predicted to gain under 4 meV more in the first or 8 meV in the second, and that gain is counted. One that runs out of steps may have up to 50 meV left. The size correction (after Kumagai and Oba) uses a static permittivity of 4.1 to 5.3 by axis. Of three sites it is on the one that is lowest at a charge of +1, by 0.05 and 0.17 eV in PBEsol. Its other charges were started only there, and on another site its levels may differ.", "The remaining notes are on the crystal's structure and ground state.", "The gap in r²SCAN+rVV10 is typically 20 to 30% too narrow, by our tests."], "caution": "Some of these results are doubtful; see the notes after them.", "values": {"host_band_gap_eV": 7.09, "stable_charges": [1, 0, -1], "transition_levels": [{"charges": "+1/0", "above_valence_band_eV": 3.75, "below_conduction_band_eV": 3.34}, {"charges": "0/-1", "above_valence_band_eV": 3.89, "below_conduction_band_eV": 3.2}], "formation_energy_with_fermi_level_at_valence_band_top_eV": {"+1": -1.09, "0": 2.66, "-1": 6.55}, "formation_energy_with_fermi_level_in_mid_gap_eV": 2.46, "growth_for_these_energies": {"chemical_potentials_from_elements_at_0_K_eV": {"Cl": -2.18, "O": -3.3}, "in_equilibrium_with": ["the phases into which the crystal would decompose, in its place", "elemental C", "solid CH₄ from the Materials Project", "solid ZnP₂ from the Materials Project", "solid Zn₄P₆ON₁₂ from the Materials Project", "solid NH₄ZnPO₄", "solid NH₄Zn₄(NH₃)(PO₄)₃ from the Materials Project", "solid Zn(NH₃)₂Cl₂ (structure by analogy)"]}, "unpaired_electrons": {"+1": 0, "0": 1, "-1": 0}, "capture_of_a_carrier": {"charge_before": 0, "captures": "hole", "zero_phonon_line_eV": 3.75, "relaxation_energy_eV": 2.49, "mean_phonon_energy_meV": 56, "huang_rhys_factor": 44.8, "classical_barrier_to_nonradiative_capture_eV": 0.16, "emission_peak_if_radiative_eV": 1.26, "emission_width_at_300_K_eV": 0.99}}, "structure": {"cell": {"a": 5.862, "b": 10.889, "c": 8.49, "beta": 118.88}, "sites": [["N", "4e", 0.1849, 0.1095, 0.4292], ["H", "4e", 0.0888, 0.1873, 0.4328], ["H", "4e", 0.1505, -0.0002, 0.7054], ["H", "4e", 0.141, 0.5818, 0.9278], ["H", "4e", 0.3524, 0.1076, 0.5506], ["H", "4e", 0.3836, 0.6423, 0.463], ["Zn", "4e", 0.276, 0.1203, 0.2317], ["C", "4e", 0.0305, 0.0005, 0.4224], ["P", "4e", 0.3071, 0.6541, 0.5958], ["O", "4e", 0.0101, 0.6658, 0.4998], ["O", "4e", 0.4042, 0.5404, 0.7151], ["O", "4e", 0.433, 0.7304, 0.2047]], "relaxed_in": "r²SCAN+rVV10", "starting_structure": "a measured one from the Crystallography Open Database"}, "ground_state": {"method": "r²SCAN+rVV10", "program": "our DFT code", "energy_above_hull_meV_per_atom": 76, "magnetic_order": "none"}, "notes_on_the_results": {"notes": ["Aligned by the mean electrostatic potential, HSE06's valence-band top lies 0.79 eV below r²SCAN+rVV10's, and its conduction-band bottom 0.53 eV above r²SCAN+rVV10's, whose gap is 5.77 eV with the supercell's settings. Unless it is said below, a deep level stays put while those edges move, so its depth changes by that edge's shift.", "The formation energies and levels are from single points in our DFT code with r²SCAN+rVV10, at the same k-point, on the structures that VASP relaxed: the perfect cell's and the defect's at charges of +1, 0 and −1. The elements' energies are our DFT code's too, as the chemical potentials are. The structures, the spins, the orbitals that decide which states count and the relaxation that follows a capture are VASP's. So are r²SCAN's own gap and band edges above, and the energy by which the perfect crystal traps a carrier, which therefore compares only roughly with the energies here.", "At a charge of +1, it has 1 P at 2.07 Å, 1 H at 2.50 Å and 1 Zn at 2.50 Å, where O had 1 P at 1.52 Å, 1 Zn at 1.94 Å and 1 H at 2.54 Å, and lies 0.4 Å off the site. At a charge of 0, with one unpaired electron and 45% of the atoms' spin on one P, it has 1 Zn at 2.23 Å, 3 H at 2.39 to 2.44 Å and 1 P at 2.61 Å, where O had 1 P at 1.52 Å, 1 Zn at 1.94 Å and 2 H at 2.54 Å, and lies 0.7 Å off the site, and one H atom has moved 1.0 Å away from the defect's site. At a charge of −1, it has 1 Zn at 2.18 Å and 3 H at 2.29 to 2.48 Å, where O had 1 P at 1.52 Å, 1 Zn at 1.94 Å and 1 H at 2.55 Å (of which 1 P is now 3.23 Å away), and lies 0.9 Å off the site, and one P atom has moved 1.0 Å away from the defect's site.", "By these energies the crystal can't form from H₂, N₂ and O₂ at 1000 K and 1 bar (−0.71 eV for H, −1.03 eV for N and −1.10 eV for O), so, of the growths that its competing phases allow, the one that needs the least of those gases is taken, whether or not it is the best. These energies put the crystal 76 meV per atom above its competing phases of other formulas, so it is taken as level with them, which narrows the chemical potentials' range or fixes them.", "At a charge of 0 the defect can capture a hole from the valence-band top, which frees 3.75 eV. The atoms then move, by 5.8 amu^½ Å in mass-weighted distance, and give 2.49 eV to phonons, so the emission peaks at 1.26 eV. Of that relaxation, 0.26 eV is the correction for the cell's size, mostly for the ions' polarisation beyond it. The motion and its forces are only those within the cell. By the forces that set off that motion, the phonons' mean energy is 56 meV, and so the Huang–Rhys factor is 45. That makes the band 0.88 eV wide at half its height in the cold, and 0.99 eV at 300 K. The two states' parabolas cross 0.16 eV up, which is the classical barrier to capture without light. Any error in HSE06's gap passes into these energies. Stiff modes rule the phonons' mean energy, so the Huang–Rhys factor is a lower bound. The hole is taken from its band's edge, though by this method it first traps itself in this crystal, by 0.74 eV, which would lower the zero-phonon line by as much. In our tests in GaN, this method's emission peaks were 0.15 to 0.9 eV too low.", "With the Fermi level less than 1.09 eV above the valence-band top, or less than 0.54 eV below the conduction-band bottom, its energy is below zero, so it would form until it had pushed the Fermi level back. No growth is in equilibrium with so unstable a crystal. Its own atoms' chemical potentials are on average 0.08 eV higher than those that are used, and one element's may be many times that, which would shift the formation energies, but not the levels. The supercell's shape and volume were held, and the strain around this Cl reaches its images, so the formation energies may be too high or too low.", "The charge 0 is stable by only 0.07 eV, which is within this method's error, so it may not be stable at all. Only the nearest neighbours are listed, so longer bonds may be left out. HSE06 often makes so wide a gap too narrow, by a few tenths of an eV or, in the widest, by over 2 eV, so levels may lie further from one edge or both than is given, and one just inside the true gap may be missed. The edges' error also passes into the formation energies of charged states, and of those with a shallow or localised carrier."]}, "run_times": {"this_property": ["Our DFT code, r²SCAN single point, 2 runs (48 atoms): 8 s (24 k-points) and 17 s (80 k-points) on 16 vCPUs (AMD EPYC).", "Our DFT code, r²SCAN single point with band energies, 2 runs (48 atoms, 24 k-points): 10 s (bands at 17 k-points) and 23 s (bands at 79 k-points) on 16 vCPUs (AMD EPYC).", "Our DFT code, HSE06 single point with band energies (48 atoms, 12 k-points, bands at 2 k-points): 3.9 min on 16 vCPUs (Intel Xeon).", "Our DFT code, r²SCAN single point with band energies (48 atoms, 40 k-points, bands at 4 k-points): 18 s on 16 vCPUs (Intel Xeon).", "Our DFT code, r²SCAN DFPT Γ-point phonons, permittivity and Born charges with their ground state (48 atoms, 24 k-points, further k-points of its own for the field's response): 2.9 min on 16 vCPUs (Intel Xeon).", "pydefect, finite-size charge corrections, 14 runs: 2 to 3 s each on 4 vCPUs, summing to 35 s.", "Our DFT code, r²SCAN+rVV10 single point, 4 runs (96 atoms, 1 k-point): from 28 s to 59 s (charged cell) on 4 vCPUs (Intel Xeon), summing to 3.0 min.", "Our DFT code, r²SCAN+rVV10 single point with band energies (48 atoms, 40 k-points, bands at 4 k-points): 79 s on 4 vCPUs (Intel Xeon).", "Its runs, timed or not, include those on the perfect crystal, and any on an element, but not those behind its hull of competing phases."]}}